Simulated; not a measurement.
{"formula": "Y4AlN3", "space_group": "P6_3/mmc", "property": "electron–phonon coupling and superconductivity", "method": {"name": "An attempt at harmonic phonons and their coupling to the electrons by linear response in r²SCAN, without spin–orbit coupling", "program": "dft", "known_error": "In our tests, several metals that have been made had an imaginary phonon in PBEsol, and of the 48 that didn't, three had one in r²SCAN."}, "values": {"electron_phonon_coupling_lambda": null, "superconducting_temperature_K": null}, "structure": {"cell": {"a": 3.478, "c": 26.678}, "sites": [["Y", "4e", 0, 0, 0.1555], ["Y", "4f", "1/3", "2/3", 0.0517], ["Al", "2c", "1/3", "2/3", 0.25], ["N", "2a", 0, 0, 0], ["N", "4f", "1/3", "2/3", 0.6078]], "relaxed_in": "r²SCAN", "starting_structure": "a calculated one from the Open Quantum Materials Database"}, "ground_state": {"method": "r²SCAN", "program": "dft", "energy_above_hull_meV_per_atom": 86, "magnetic_order": "none"}, "notes_on_the_results": {"notes": ["No value is given. In r²SCAN it has an imaginary harmonic phonon, of 13.2i meV at q = (0.5, 0, 0) in the reciprocal axes of the cell that is given. The crystal may distort, or be held by its atoms' own motion, or the functional may be wrong. In that phonon, Al has 96% of the atoms' mean square displacement. That displacement is 97% in the plane of a and b. Of the mean square motion between Al and its nearest neighbours (Al and Y), 58% is along the bonds and the rest across them."]}, "run_times": {"this_property": ["r²SCAN single point, 2 runs (16 atoms): 5 s (49 k-points) and 21 s (392 k-points) on 4 vCPUs.", "r²SCAN relaxation (16 atoms, 242 k-points, 3 steps): 14 s on 4 vCPUs (Intel Xeon 6975P-C).", "r²SCAN DFPT electron–phonon coupling with its ground state, Boltzmann resistivity and Eliashberg equations, stopped early after an imaginary phonon (16 atoms, 128 k-points, 16-point q-mesh): 3.2 min on 60 vCPUs (AMD EPYC).", "Together these used 3.2 vCPU-hours."]}}